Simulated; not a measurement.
{"formula": "K2Ca6Si4O15", "space_group": "P2/c", "property": "point defect", "of": {"defect": "K on Ca's site", "site": ["Ca", "2e", 0, 0.7034, 0.25]}, "method": {"name": "HSE06 supercell at one k-point, with the atoms held where r²SCAN left them after a search in PBEsol, and corrected for its size", "program": "VASP 6.6.1, with our DFT code for the band gap and the permittivities, and pydefect 0.10.1 for the correction", "known_error": "This sort of defect wasn't checked systematically, but donors' levels deeper than 0.1 eV were 0.3 eV from measured ones on average, and anion vacancies' 0.5 eV; it binds localised holes less deeply than our study in r²SCAN, by up to 2 eV in the widest gaps."}, "notes": ["Only the nearest neighbours are listed, so longer bonds may be left out.", "The remaining notes are on the crystal's structure and ground state.", "The gap in r²SCAN is typically 20 to 30% too narrow, by our tests."], "caution": "Some of these results are doubtful; see the notes after them.", "structure": {"cell": {"a": 7.381, "b": 5.544, "c": 17.156, "beta": 90.33}, "sites": [["K", "4g", 0.0265, 0.2474, 0.417], ["Ca", "2e", 0, 0.7034, 0.25], ["Ca", "2f", 0.5, 0.6505, 0.25], ["Ca", "4g", 0.2455, 0.261, 0.5909], ["Ca", "4g", 0.4898, 0.2342, 0.4194], ["Si", "4g", 0.2241, 0.2114, 0.2369], ["Si", "4g", 0.2673, 0.2492, 0.9341], ["O", "2e", 0, 0.2574, 0.25], ["O", "4g", 0.0726, 0.252, 0.8876], ["O", "4g", 0.2464, 0.072, 0.7156], ["O", "4g", 0.2751, 0.0256, 0.9979], ["O", "4g", 0.2732, 0.3903, 0.1646], ["O", "4g", 0.2935, 0.4937, 0.9867], ["O", "4g", 0.3224, 0.3141, 0.3129], ["O", "4g", 0.4473, 0.2075, 0.8806]], "relaxed_in": "r²SCAN", "starting_structure": "a calculated one from the Open Quantum Materials Database"}, "values": {"host_band_gap_eV": 6.66, "stable_charges": [0, -1], "further_charges_may_be_stable": true, "transition_levels": [{"charges": "0/-1", "above_valence_band_eV": 0.65, "below_conduction_band_eV": 6.01}]}, "ground_state": {"method": "r²SCAN", "program": "our DFT code", "energy_above_hull_meV_per_atom": 0, "magnetic_order": "none"}, "notes_on_the_results": {"notes": ["Charges from +1 to −1 were calculated, in a supercell of 108 atoms whose images lie 9.2 Å apart. There, at one mean-value k-point, away from Γ, VASP relaxed ten defect structures with PBEsol, and then, with r²SCAN, the best at each charge that the defect held. A relaxation stops, often at its first step in the second functional, once it is predicted to gain under 4 meV more in the first or 8 meV in the second, and that gain is counted. One that runs out of steps may have up to 50 meV left. The size correction (after Kumagai and Oba) uses a static permittivity of 8.8 to 10.5 by axis. Of three sites it is on the one that is lowest at a charge of −1, by 0.58 and 1.04 eV in PBEsol. Its other charges were started only there, and on another site its levels may differ. Of the four sites that Ca has, only three were calculated.", "VASP then ran HSE06 on two of the defect's structures and on the perfect cell, with the atoms held. Those are the states that were stable in r²SCAN or might become so, and the hybrid hasn't tested any other charge. The valence-band top is the perfect cell's highest level, moved by r²SCAN's step from its k-point to the true top, and the gap of 6.7 eV is HSE06's by our DFT code.", "As the Fermi level rises through the gap, the defect's charge goes from 0 to −1. (0/−1) lies 0.65 eV above the valence-band top and 6.01 eV below the conduction-band bottom. No positive state was found to be stable in the gap (but no starting structure put a second hole into the first one's distortion).", "Counting from the valence-band top, the study from r²SCAN's energies, in the same gap, has (0/−1) at 1.40 eV. That study's energy at a charge of 0 isn't plain r²SCAN's, whose self-interaction tends to spread a carrier. The trapped hole's energy is taken from its orbital, as calculated in the same structure without that carrier.", "At a charge of −1, it has 8 O at 2.57 to 3.12 Å, where Ca had 8 O at 2.28 to 3.07 Å. At a charge of 0, with one unpaired electron and 64% of the atoms' spin on one O, it has 8 O at 2.58 to 3.10 Å, where Ca had 8 O at 2.28 to 3.07 Å.", "With self-interaction taken out, the study in r²SCAN traps a hole 1.40 eV from the valence-band top, at a charge of 0. Methods can differ by half an eV or more on such a carrier, even on one structure.", "HSE06 often makes so wide a gap too narrow, by a few tenths of an eV or, in the widest, by over 2 eV, so levels may lie further from one edge or both than is given, and one just inside the true gap may be missed."]}, "run_times": {"this_property": ["Our DFT code, r²SCAN single point (54 atoms, 12 k-points): 25 s on 4 vCPUs (AMD EPYC).", "Our DFT code, HSE06 single point with band energies (54 atoms, 8 k-points, bands at 3 k-points): 7.2 min on 16 vCPUs (AMD EPYC).", "Our DFT code, r²SCAN single point with band energies (54 atoms, 24 k-points, bands at 4 k-points): 17 s on 16 vCPUs (AMD EPYC).", "Our DFT code, r²SCAN DFPT Γ-point phonons, permittivity and Born charges with their ground state (54 atoms, 12 k-points, further k-points of its own for the field's response): 3.1 min on 16 vCPUs (AMD EPYC).", "pydefect, finite-size charge corrections, 19 runs: 2 to 8 s each on 4 vCPUs, summing to 77 s.", "Its runs, timed or not, include those on the perfect crystal, and the semilocal search for the defect's structures."]}}